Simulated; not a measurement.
{"formula": "Pd5PtSn2", "space_group": "Pbam", "property": "Mössbauer parameters", "of": {"nucleus": "119Sn"}, "method": {"name": "r²SCAN", "program": "dft", "known_error": "In our tests its isomer shifts missed 27 measured ones by 0.12 mm/s on average, and its splittings were typically a quarter off, and too large for tin(II)."}, "notes": ["The parameters are for atoms at rest. Velocities are for the γ ray of 23.87 keV. The splitting has the sign of eQVzz, for the excited level's tabulated quadrupole moment Q of −132 mb (Stone, IAEA, INDC(NDS)-0833, 2021).", "The isomer shift is against CaSnO₃ or SnO₂, from the density at the nucleus by a straight line that is fitted to the measured shifts of 27 sites. How well it ranks similar crystals hasn't been tested.", "Spin–orbit coupling is left out, which can move the gradients at and beside Pt and Sn. In our tests it moved some heavy elements' by next to nothing, and Bi's in Bi₂Se₃ by over half."], "values": {"sites": {"Sn": {"isomer_shift_mm_per_s": 1.68, "quadrupole_splitting_mm_per_s": -0.01, "Vzz_1e21_V_per_m2": 0.157, "asymmetry": 0.5, "Vzz_axis": "at 40° to its shortest bond (to Pd)"}}}, "structure": {"cell": {"a": 5.667, "b": 11.337, "c": 4.001}, "sites": [["Pd", "2a", 0, 0, 0], ["Pd", "4g", 0.0037, 0.2504, 0], ["Pd", "4h", 0.2466, 0.8741, 0.5], ["Pt", "2c", 0, 0.5, 0], ["Sn", "4h", 0.248, 0.6246, 0.5]], "relaxed_in": "r²SCAN", "starting_structure": "a calculated one from the Alexandria database"}, "ground_state": {"method": "r²SCAN", "program": "dft", "energy_above_hull_meV_per_atom": 0, "magnetic_order": "none"}, "notes_on_the_results": {"notes": ["By Löwdin's projections, Sn's valence shell holds 1.44 s and 2.48 p electrons, of which the p orbital along the axis of Vzz holds 0.83 electrons, and the two across it 0.83 each on average. These counts move charge from anions to cations, so they compare only between sites with like neighbours, and to about 0.03 electron. In our tests an imbalance of under 0.2 electron followed the gradient poorly. In a few test crystals an s electron was worth about +3.6 mm/s of shift, and a p electron −0.4."]}, "run_times": {"this_property": ["r²SCAN single point with electric field gradients, 2 runs (16 atoms): 13 s (324 k-points) and 31 s (704 k-points) on 16 vCPUs (AMD EPYC).", "r²SCAN single point (16 atoms, 324 k-points): 24 s on 16 vCPUs (AMD EPYC).", "Together these used 18 vCPU-minutes."]}}